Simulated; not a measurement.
{"formula": "Cs4Ga2Se5", "space_group": "P-1", "property": "lattice thermal conductivity", "of": {"temperature_K": 600}, "method": {"name": "the phonons' Boltzmann equation with three-phonon, four-phonon and isotope scattering, and wave-like tunnelling between branches, on forces from r²SCAN+rVV10", "program": "The DFT code, phono3py 4.13 and FourPhonon 1.3, with our own scripts for the force constants", "known_error": "In our tests near 300 K, some in PBEsol, crystals that were too anharmonic for this method or had imaginary modes came out at 0.3 to 4 times the measured value."}, "notes": ["An element's sites are numbered in the order in which the structure lists them.", "Wavevectors q are in the reciprocal axes of the conventional cell.", "The remaining notes are on the crystal's structure and ground state.", "The gap in r²SCAN+rVV10 is typically 20 to 30% too narrow, by our tests."], "caution": "Some of these results are doubtful; see the notes after them.", "structure": {"cell": {"a": 7.726, "b": 9.436, "c": 11.179, "alpha": 75.84, "beta": 87.34, "gamma": 80.62}, "sites": [["Cs", "2i", 0.0375, 0.1155, 0.2459], ["Cs", "2i", 0.2127, 0.5763, 0.3683], ["Cs", "2i", 0.4194, 0.8249, 0.5885], ["Cs", "2i", 0.4176, 0.7918, 0.9981], ["Ga", "2i", 0.0947, 0.4127, 0.9015], ["Ga", "2i", 0.2723, 0.2186, 0.7088], ["Se", "2i", 0.092, 0.1602, 0.9003], ["Se", "2i", 0.1382, 0.1922, 0.5315], ["Se", "2i", 0.2034, 0.4543, 0.0885], ["Se", "2i", 0.2687, 0.4837, 0.7191], ["Se", "2i", 0.4422, 0.9166, 0.2623]], "relaxed_in": "r²SCAN+rVV10", "starting_structure": "a measured one from the Crystallography Open Database"}, "values": {"conductivity_W_per_m_K": null}, "ground_state": {"method": "r²SCAN+rVV10", "program": "dft", "energy_above_hull_meV_per_atom": 3, "magnetic_order": "none"}, "notes_on_the_results": {"notes": ["The conductivity isn't settled, since in displacements as large as thermal motion's at 600 K the cubic forces are 33.8% of the harmonic ones, and we trust force constants of the lattice at rest only up to 30%. The fitted force constants give no imaginary phonon.", "Its phonons' widths are on average 13.0% of their frequencies, where we trust this perturbation theory only up to 8%. Without four-phonon scattering, whose calculated rates are unsure once they are so high, the mean width would be 8.0%. The solution itself came to 0.26 W/(m K), as a mean over directions. That and the figures below may be far off, and count as no values. In our tests, crystals that were too anharmonic mostly came out at 0.4 to 0.9 times their measured conductivities, but CuI at 4 times. The force constants were fitted to the forces in 142 randomly displaced supercells, with Born charges found by perturbation theory with r²SCAN.", "By direction, the solution came to 0.21 W/(m K) along a, 0.31 along b and 0.29 along c, and its principal values are 0.17, 0.26 and 0.36. The lowest lies 36° from the normal to b and c.", "The heat capacity is 1.16 MJ/(m³ K). In displacements as large as classical thermal motion's, the cubic forces are 34% of the harmonic ones. The strongest bonds set that figure, which says little of a loosely held atom. Over all the modes, most of which carry little heat, the phonons' widths are on average 13.0% of their frequencies, and would be 8.0% without four-phonon scattering. Four-phonon collisions make 22% of the scattering of those that carry the heat.", "Half of the heat is carried by phonons below 16 cm⁻¹, and nine tenths below 62, in a spectrum that reaches 282 and whose widest gap runs from 202 to 228. Half is carried by free paths of over 5.5 nm, in modes that hold 0.42% of the heat capacity. Half is carried by phonons that are faster than 1.4 km/s, and half by those that live longer than 3.6 ps. These medians follow whichever modes still carry the heat, so more scattering can raise them. Those figures are of the mean over directions. In the worst one, half of the heat is carried by modes that hold 0.26% of the heat capacity, and the carriers' velocities have a median component that way of 0.78 km/s, and their lifetimes a median of 3.8 ps. In the best, those are 0.33%, 1.0 km/s and 3.4 ps.", "By frequency, in steps of 20 cm⁻¹ from zero, the shares of the heat are 63, 21, 6, 4, 1, 1 and 0%, with 5% above 140. By branch, counted from the lowest at each wavevector, the first 6 carry 20, 32, 18, 5, 4 and 2%, and the other 60 together 19%.", "These are the 8 modes with the largest shares of the heat on this mesh of 315 wavevectors, each with its number of equivalent wavevectors, its frequency, speed and lifetime, and their joint share: branch 2 at q = (1/9, 0, 0), ×2, 6 cm⁻¹, 2.4 km/s, 18 ps, 5.4%; branch 2 at q = (0, 0, 1/5), ×2, 10 cm⁻¹, 2.1 km/s, 12 ps, 3.6%; branch 2 at q = (0, 1/7, 0), ×2, 9 cm⁻¹, 2.1 km/s, 13 ps, 3.1%; branch 3 at q = (0, 0, 1/5), ×2, 16 cm⁻¹, 2.6 km/s, 5.9 ps, 2.8%; branch 3 at q = (1/9, 0, 0), ×2, 10 cm⁻¹, 2.4 km/s, 7.6 ps, 2.2%; branch 3 at q = (0, 1/7, 0), ×2, 14 cm⁻¹, 2.8 km/s, 4.5 ps, 1.9%; branch 3 at q = (1/9, 1/7, 0), ×2, 19 cm⁻¹, 2.9 km/s, 4.3 ps, 1.8%; branch 1 at q = (1/9, 0, 0), ×2, 6 cm⁻¹, 1.2 km/s, 24 ps, 1.7%. The modes nearest Γ also stand for the longer waves that the mesh misses, so their shares, and those of the lowest frequencies, depend on the mesh. The four-phonon rates are sampled at random, so the lifetime and share of a mode that is scattered mostly that way can be far off.", "It would be 13% higher without four-phonon scattering, the same with one isotope of each element, and the same by relaxation times, which treat every collision as resisting the flow. Tunnelling between modes gives 60% of it, or 0.16 W/(m K), which is left out of the shares of the heat above. Our own correction for the longest sound waves, which phono3py's mesh samples poorly, gives 7% of the conductivity. In grains of 100 nm, whose walls scatter every phonon, it is 0.25 W/(m K), or 96% as much. That includes 0.16 W/(m K) of tunnelling, which was calculated again with the walls' scattering added to the modes' widths. Of the heat in those grains, tunnelling aside, half is carried below 18 cm⁻¹ and nine tenths below 68, and the lowest three branches carry 67%. With tunnelling, the conductivity within such a grain is 0.20 W/(m K) along a, 0.29 along b and 0.28 along c. Tunnelling isn't calculated again for the mean values without four-phonon scattering and with one isotope of each element, but is held at 0.16 W/(m K).", "By the fitted force constants, the lowest optical mode at Γ is 22 cm⁻¹, with 60% of its kinetic energy on Cs (36% on Cs3 and 15% on Cs4) and 33% on Se (11% on Se3); and the lowest mode of the waves that double the cell, at q = (1/2, 1/2, 0), is 9 cm⁻¹, with 74% of its kinetic energy on Cs (49% on Cs3 and 15% on Cs4) and 23% on Se (13% on Se5). Under 40 cm⁻¹ the fit can be off by tens of cm⁻¹, and can hide a weak instability. A mode can be low because its atoms are heavy, so these shares needn't show which atom is held most loosely.", "At 600 K its phonons are strongly damped. Heat then also shifts their frequencies, which is left out, and can change the value by a third or more.", "In its harmonic spectrum, by frozen waves, a mode at Γ or on the zone's boundary is too soft, beside the calculation's noise, to be sure of its frequency or that it's real."]}, "run_times": {"this_property": ["Drawing of randomly displaced supercells: 3 s on 4 vCPUs (AMD EPYC).", "r²SCAN+rVV10 single point, 146 runs: from 21 s (110 atoms, 2 k-points) to 3.3 min (110 atoms, 2×2×2 k-mesh) on 16 vCPUs, summing to 2.4 h.", "r²SCAN DFPT permittivity and Born charges with their ground state (22 atoms, 24 k-points, further k-points of its own for the field's response): 5 s on one H100 GPU.", "phono3py and FourPhonon, phonon Boltzmann transport with three-phonon scattering and randomly sampled four-phonon processes, after a fit of force constants to given forces (22 atoms, 315 three-phonon q-points): 14 min on 16 vCPUs (Intel Xeon).", "Together these used 42 vCPU-hours and 5 s of an H100."]}}